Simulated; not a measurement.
{"formula": "C8H3F2NO", "space_group": "P2_12_12_1", "property": "relaxed structure and formation energy", "method": {"name": "r²SCAN+rVV10", "program": "dft", "known_error": "On molecular and organic crystals with hydrogen in our tests, none with a Hubbard U, it put 14 formation energies 0.1 eV per atom below their measured enthalpies, and made volumes 5% too small, on average. Its competing phases and elements may have used any of our builds. Put on one zero, their energies agreed within 0.13 meV per atom in nine of ten, but about one magnetic run in fifty ended in another state."}, "notes": ["The hull is built from a list of measured and predicted phases of these elements, in the same method. Most of those were relaxed by a learned potential and then loosely by DFT, which in a few left the potential's cell as it was.", "The formation energy leaves out zero-point energy, which matters with so much hydrogen.", "The cohesive energy is relative to free atoms, and not to free molecules.", "An organic compound can lie far above the hull and still keep, since its bonds change only over high barriers.", "The groups are judged by their atoms' distances, and leave out bonds to metals.", "A label such as C1 counts that element's sites, in the structure's order.", "The formation energy is relative to graphite, H₂ molecules, O₂ molecules, N₂ molecules and F₂ molecules.", "Our list of phases has no other structure of this formula, so none was compared.", "In a crystal of molecules, the gap in r²SCAN+rVV10 was typically 35 to 45% narrower than by G₀W₀ in our tests."], "values": {"formation_energy_eV_per_atom": -0.266, "energy_above_hull_meV_per_atom": 391, "cohesive_energy_eV_per_atom": 5.47, "band_gap_eV": 2.55, "gap_is_direct": true, "least_direct_gap_eV": 2.55, "density_g_per_cm3": 1.75, "volume_Å3_per_atom": 10.59, "magnetic_order": "none", "covalent_groups_of_non_metals_per_formula_unit": {"C8H3F2NO": 1}, "dimensions_of_bonding": 0, "is_polar": false, "nearest_neighbours_Å": {"C–H": 1.08, "C–N": 1.16, "C–O": 1.22, "C–F": 1.33, "C–C": 1.38}, "neighbours": {"C1": "1 H at 1.10 Å, 1 O at 1.22 Å and 1 C at 1.47 Å (O–C–C 124°)", "C2 and C7": "1 F at 1.33 to 1.34 Å and 2 C at 1.38 to 1.40 Å", "C3 and C5": "1 H at 1.08 Å and 2 C at 1.38 to 1.40 Å (C–C–C 117 to 118°)", "C4 and C8": "3 C at 1.40 to 1.47 Å", "C6": "1 N at 1.16 Å and 1 C at 1.42 Å (N–C–C 179°)", "H1, H2 and H3": "1 C at 1.08 to 1.10 Å", "O": "1 C at 1.22 Å", "N": "1 C at 1.16 Å", "F1 and F2": "1 C at 1.33 to 1.34 Å"}, "lowest_mixture_of_other_formulas": [{"formula": "C", "share_of_atoms": 0.495}, {"formula": "NH4(HF)3F", "space_group": "R3c", "share_of_atoms": 0.343, "formation_energy_eV_per_atom": -1.365, "structure_is_from": "the Materials Project"}, {"formula": "CO2", "space_group": "Pa-3", "share_of_atoms": 0.1, "formation_energy_eV_per_atom": -1.384, "structure_is_from": "the Materials Project"}, {"formula": "N2", "space_group": "P4_2/mnm", "share_of_atoms": 0.038, "formation_energy_eV_per_atom": -0.047, "structure_is_from": "the Materials Project"}, {"formula": "CF4", "space_group": "C2/c", "share_of_atoms": 0.024, "formation_energy_eV_per_atom": -2.036, "structure_is_from": "the Materials Project"}], "energy_above_that_mixture_meV_per_atom": 391}, "structure": {"cell": {"a": 3.624, "b": 6.138, "c": 28.57}, "sites": [["C", "4a", 0.0493, 0.1104, 0.0507], ["C", "4a", 0.0381, 0.0076, 0.1368], ["C", "4a", 0.1122, 0.8675, 0.1733], ["C", "4a", 0.1267, 0.9623, 0.0901], ["C", "4a", 0.133, 0.3901, 0.6166], ["C", "4a", 0.154, 0.4846, 0.6992], ["C", "4a", 0.2043, 0.2396, 0.582], ["C", "4a", 0.2258, 0.3332, 0.6625], ["H", "4a", 0.0023, 0.5432, 0.6078], ["H", "4a", 0.0422, 0.9115, 0.2089], ["H", "4a", 0.1827, 0.0683, 0.0173], ["O", "4a", 0.151, 0.7693, 0.4464], ["N", "4a", 0.0967, 0.6108, 0.7283], ["F", "4a", 0.1241, 0.6968, 0.353], ["F", "4a", 0.1078, 0.2887, 0.5381]], "relaxed_in": "r²SCAN+rVV10", "before_relaxation": {"source": "a measured one from the Crystallography Open Database", "space_group": "P2_12_12_1", "cell": {"a": 3.737, "b": 6.204, "c": 28.853}, "sites": [["C", "4a", 0.0297, 0.1061, 0.0508], ["C", "4a", 0.0322, 0.0061, 0.1366], ["C", "4a", 0.1086, 0.8703, 0.1729], ["C", "4a", 0.1135, 0.9602, 0.0904], ["C", "4a", 0.1425, 0.3839, 0.6171], ["C", "4a", 0.1519, 0.4766, 0.6996], ["C", "4a", 0.2206, 0.2374, 0.5828], ["C", "4a", 0.2302, 0.3275, 0.6624], ["H", "4a", 0.0332, 0.5183, 0.6101], ["H", "4a", 0.0541, 0.9091, 0.204], ["H", "4a", 0.1411, 0.0781, 0.0219], ["O", "4a", 0.1723, 0.7586, 0.4465], ["N", "4a", 0.0928, 0.5968, 0.7287], ["F", "4a", 0.1281, 0.6952, 0.3534], ["F", "4a", 0.1293, 0.2876, 0.5388]]}}, "measured": ["Measured at 100 K: a = 3.737 Å, b = 6.204 Å and c = 28.853 Å (Olsen et al., Organic & biomolecular chemistry, 2004; COD 7151616). The relaxed volume is 5.0% smaller. In the measured cell, the relaxed fractional coordinates put every atom but H within 0.11 Å of its measured place, and every H within 0.22 Å. A measured place of H is often rough, above all where it was found with X-rays, which hardly see H and put it too near the atom that it is bonded to."], "notes_on_the_results": {"notes": ["DFT reaches this structure both by itself and after a learned potential has taken the relaxation's first steps. No distortion of lower symmetry was looked for, except any that an order of spins or orbitals brings, so the crystal may be unstable against one.", "Its volume ends 5% smaller than in the measured structure from which it began. The calculation leaves out thermal and zero-point expansion.", "The strongest bonds, judged by their lengths, form separate C₈H₃ONF₂ groups, and the shortest contact between those is H–O at 2.31 Å. Between atoms other than H it is F–F at 2.87 Å.", "No moments survive from a start with parallel spins.", "The band gap is direct, at the zone-boundary point k = (0, 0.5, 0). Here k is in the reciprocal axes of the conventional cell."]}, "run_times": {"relaxation_and_ground_state": ["The learned potential PET-MAD, first guess at the structure, which DFT may not use (60 atoms): 31 s on 4 vCPUs (AMD EPYC).", "r²SCAN+rVV10 single point, 2 runs (60 atoms, spin-polarised): 14 s (20 k-points) and 31 s (18 k-points) on 16 vCPUs.", "r²SCAN+rVV10 relaxation, 5 runs (60 atoms): from 17 s (18 k-points, 3 steps) to 65 s (18 k-points, 14 steps) on 16 vCPUs (Intel Xeon), summing to 3.0 min.", "r²SCAN+rVV10 single point with band energies, 3 runs (60 atoms, 24 k-points): from 17 s (bands at 7 k-points) to 36 s (bands at 23 k-points) on 16 vCPUs, summing to 84 s.", "Together these used 84 vCPU-minutes."]}}